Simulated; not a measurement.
{"formula": "HgNiF2", "space_group": "Fdd2", "property": "magnetic ordering temperature, exchange couplings and magnons", "method": {"name": "r²SCAN+U (U = 2.4 eV on Ni) fit to collinear orders' energies, with a classical Monte Carlo", "program": "The DFT code and UppASD 6.0.2", "known_error": "On oxides and fluorides with a U it was mostly too low, and came within a quarter of the measured ordering temperature for 7 of 9 in our first test but only 1 of 11 in a second, where it gave 0.1 to 2 times the measured one, and it was far too high for a ferromagnetic iodide."}, "notes": ["These values belong to the calculated collinear order, which may well not be the real one, and another order would have others.", "The couplings are from the energies of collinear orders, with the relaxed crystal held. 23 runs were made, in cells of up to 32 atoms. The k-meshes have 18 to 72 points.", "The model leaves out anisotropy, which can hold a collinear order against a small gain.", "The Curie–Weiss temperature is much rougher than an ordering temperature, and can have the wrong sign where couplings compete.", "A coupling's neighbours are the number of such pairs that an atom of its first site has, on average.", "With the same couplings, quantum spins S would have mean-field and Curie–Weiss temperatures (S + 1)/S times as large as these classical ones.", "With a U the couplings and magnons may still be too strong. Classical spins order too low, which can hide that in the temperature.", "The values leave out spin–orbit coupling.", "The remaining notes are on the crystal's structure and ground state.", "In our tests on five chlorides and bromides, the gap in r²SCAN with a U was up to 1.5 eV too narrow. We have tested no fluoride, whose gap may be several eV too narrow.", "r²SCAN+U can choose the wrong magnetic order, or give one to a crystal that really has none.", "With a U, an order of the d orbitals can distort a crystal far more than it really does."], "caution": "Some of these results are doubtful; see the notes after them.", "structure": {"cell": {"a": 8.811, "b": 9.292, "c": 6.455}, "sites": [["Hg", "8a", 0, 0, 0], ["Ni", "8a", 0, 0, 0.4154], ["F", "16b", 0.1229, 0.3276, 0.8888]], "relaxed_in": "r²SCAN+U (U = 2.4 eV on Ni)", "starting_structure": "a calculated one from the Alexandria database"}, "values": {"neel_temperature_K": null, "mean_field_temperature_K": null, "curie_weiss_temperature_K": -46, "model_keeps_the_order": false, "magnon_bandwidth_meV": null, "mean_spins_with_what_they_induce_μB": {"Ni": 2.0}, "chief_couplings": [{"pair": "Ni–Ni", "distance_Å": 3.59, "neighbours": 4, "spins": "opposed", "J_meV": -2.4}, {"pair": "Ni–Ni", "distance_Å": 5.46, "neighbours": 4, "spins": "parallel", "J_meV": -0.11}, {"pair": "Ni–Ni", "distance_Å": 5.66, "neighbours": 4, "spins": "parallel", "J_meV": -0.26}, {"pair": "Ni–Ni", "distance_Å": 6.4, "neighbours": 2, "spins": "parallel", "J_meV": -0.06}, {"pair": "Ni–Ni", "distance_Å": 6.4, "neighbours": 2, "spins": "parallel", "J_meV": 0.06}, {"pair": "Ni–Ni", "distance_Å": 6.45, "neighbours": 2, "spins": "parallel", "J_meV": -0.28}, {"pair": "Ni–Ni", "distance_Å": 7.19, "neighbours": 4, "spins": "opposed", "J_meV": -0.03}, {"pair": "Ni–Ni", "distance_Å": 7.49, "neighbours": 4, "spins": "opposed", "J_meV": -0.03}]}, "ground_state": {"method": "r²SCAN+U", "program": "dft", "energy_above_hull_meV_per_atom": 256, "magnetic_order": "antiferromagnetic"}, "notes_on_the_results": {"notes": ["They are fitted to E = −Σ J e·e over pairs of unit vectors, so a positive J favours parallel spins. There are 9 couplings, out to 7.5 Å, which take in those of longer bonds. Of the couplings, 1 is too small to tell from none, and taken as none. The fit misses the energies by 0.01 meV per spin, where those energies span 9.9 meV per spin.", "All of one atom's couplings add up to: Ni +7.80 meV. In such a sum each counts as positive where it favours this order. In the model, parallel spins lie 9.8 meV per spin above this order, with the structure held.", "Cooled in UppASD, the model ends in a spiral or canted state, 0.13 meV per spin below this order. That gain is 3.3% of the cooled state's energy. In that state the Ni–Ni pairs at 3.59 Å that are opposed in this order have a mean cosine of −0.90, and the Ni–Ni pairs at 6.45 Å that are parallel in this order have a mean cosine of −0.22.", "In a classical Monte Carlo (UppASD) the cooled state orders at 16 K, against 31 K in mean field. Since that state isn't the collinear order that was calculated, neither of its temperatures is given as a value.", "The remaining notes are on the crystal's structure and ground state.", "The crystal's relaxation began in space group I-42d with 8 atoms in the primitive cell, and didn't keep that symmetry."]}, "run_times": {"this_property": ["r²SCAN+U single point, 9 runs (spin-polarised): from 22 s (8 atoms, 72 k-points) to 2.8 min (32 atoms, 18 k-points) on 4 vCPUs (Intel Xeon), summing to 8.6 min.", "r²SCAN+U single point, 14 runs (spin-polarised): from 14 s (16 atoms, 40 k-points) to 47 s (32 atoms, 24 k-points) on 16 vCPUs (Intel Xeon), summing to 7.0 min.", "UppASD, classical Heisenberg Monte Carlo temperature scan with the model's ground state (2 spins and 26 couplings per cell, supercells of some thousands of spins): 24 s on 16 vCPUs (Intel Xeon).", "Together these used 2.6 vCPU-hours."]}}